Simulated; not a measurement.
{"formula": "MnMoO4", "space_group": "C2/m", "property": "relaxed structure and ground state", "method": {"name": "r²SCAN", "program": "dft", "in_general": "The crystal is relaxed with density functional theory in a plane-wave PAW code, using r²SCAN, a meta-GGA functional, with spin. DFT starts from a learned potential's guess (PET-MAD or PET-OMat) where that lies near the starting structure, and from the starting structure too where the guess goes far. A few collinear magnetic orders are tried wherever a moment survives, and the relaxation keeps the starting symmetry unless such an order lowers it. All this is at 0 K, for perfectly ordered crystals, without zero-point energy, spin–orbit coupling, a Hubbard U or long-range dispersion forces."}, "values": {"volume_Å3_per_atom": 14.14, "density_g_per_cm3": 4.21, "formation_energy_eV_per_atom": -2.136, "cohesive_energy_eV_per_atom": 5.51, "band_gap_eV": 1.92, "least_direct_gap_eV": 1.94, "magnetic_order": "antiferromagnetic", "net_spin_moment_μB_per_formula_unit": 0.0, "largest_atomic_spin_moment_μB": 4.07}, "structure": {"cell": {"a": 10.476, "b": 9.475, "c": 7.14, "beta": 106.68}, "sites": [["Mn", "4g", 0, 0.1839, 0], ["Mn", "4i", 0.2058, 0, 0.3625], ["Mo", "4h", 0, 0.2497, 0.5], ["Mo", "4i", 0.2692, 0, 0.9051], ["O", "4i", 0.142, 0, 0.0374], ["O", "4i", 0.1985, 0, 0.6493], ["O", "8j", 0.042, 0.1529, 0.3075], ["O", "8j", 0.1359, 0.3469, 0.0302], ["O", "8j", 0.1391, 0.3542, 0.6077]], "relaxed_in": "r²SCAN", "starting_structure": "a measured one from the Crystallography Open Database", "before_relaxation": {"space_group": "C2/m", "cell": {"a": 10.469, "b": 9.516, "c": 7.143, "beta": 106.28}, "sites": [["Mn", "4g", 0, 0.183, 0], ["Mn", "4i", 0.2047, 0, 0.3613], ["Mo", "4h", 0, 0.2516, 0.5], ["Mo", "4i", 0.2707, 0, 0.905], ["O", "4i", 0.1413, 0, 0.0365], ["O", "4i", 0.2029, 0, 0.6534], ["O", "8j", 0.0416, 0.1545, 0.3096], ["O", "8j", 0.1355, 0.3496, 0.0302], ["O", "8j", 0.1369, 0.3548, 0.6083]]}}, "measured": ["Measured at an unlisted temperature: a = 10.469 Å, b = 9.516 Å, c = 7.143 Å and β = 106.28° (Abrahams and Reddy, Journal of Chemical Physics 43, 2533, 1965; COD 1527061). The relaxed volume is 0.6% smaller. In the measured cell, the relaxed fractional coordinates put every atom within 0.05 Å of its measured place."], "notes_on_the_results": {"notes": ["Relaxed MnMoO₄: space group C2/m, 24 atoms in the primitive cell, 14.14 Å³ per atom, 4.21 g/cm³", "Neighbours: Mn1 and Mn2 have 6 O at 2.07 to 2.26 Å [MnO₆ octahedron, angles 79 to 99°]. Mo1 and Mo2 have 4 O at 1.74 to 1.84 Å [MoO₄ tetrahedron, angles 106 to 119°]. O1 has 1 Mo at 1.84 Å and 3 Mn (1 at 2.22 and 2 at 2.26 Å). O2, O4 and O5 have 1 Mo at 1.74 to 1.76 Å and 1 Mn at 2.07 to 2.10 Å (Mo–O–Mn 154 to 166°). O3 has 1 Mo at 1.81 Å and 2 Mn at 2.13 and 2.19 Å. The shortest Mn–Mn distance is 3.34 Å and Mn–Mo 3.51 Å.", "Formation energy: −2.136 eV per atom, from antiferromagnetic δ-Mn (space group Im-3m, lower in r²SCAN than its usual form), bcc Mo (space group Im-3m) and O₂ molecules.", "Magnetism: antiferromagnetic, with no net moment. Spins are parallel out to 5.11 Å, and opposed in all of the Mn2–Mn2 pairs at 5.23 Å and in all of the Mn1–Mn1 pairs at 5.39 Å. The moments within atomic spheres, whose radii are about 0.4 of each atom's shortest bond and so grow with it, are Mn1 ±4.07, Mn2 ±4.07, Mo2 ±0.04 μB.", "This is the lowest state found from 22 collinear starts. On the structure relaxed from parallel spins, rougher runs with fewer k-points give the states these energies in meV per Mn, by the share of pairs that are opposed: this order (none of Mn1–Mn2 at 3.34 Å, none of Mn2–Mn2 at 5.11 Å and all at 5.23 Å), −12.9; none of Mn1–Mn2 at 3.34 Å, half of Mn2–Mn2 at 5.11 Å and all at 5.23 Å, −11.7; none of Mn1–Mn2 at 3.34 Å, all of Mn2–Mn2 at 5.11 Å and none at 5.23 Å, −11.2; all of Mn1–Mn2 at 3.34 Å, none of Mn2–Mn2 at 5.11 Å and all at 5.23 Å, −7.4; parallel, 0. With the full k-points, and relaxed only where that promised a gain, this state lies 12.9 meV per Mn below parallel spins. Relaxing this order promised next to no gain, so its structure is the one to which the parallel start relaxed. The list leaves out further states, from −10.8 up.", "Band gap (r²SCAN): 1.92 eV, indirect. The least direct gap is 1.94 eV. That is in the zone of the magnetic cell, which is twice as large as the crystal's primitive cell and folds its bands."]}, "run_times": {"this_calculation": ["The learned potential PET-OMat, first guess at the structure, which DFT may not use (24 atoms): 8 s on 4 vCPUs (AMD EPYC).", "r²SCAN single point, 24 runs (spin-polarised): from 8 s (48 atoms, 9 k-points, light settings) to 72 s (48 atoms, 72 k-points) on 16 vCPUs (Intel Xeon), summing to 9.2 min.", "r²SCAN single point, 6 runs (24 atoms, spin-polarised, light settings): from 18 s to 33 s (both of those: 18 k-points) on 4 vCPUs (Intel Xeon), summing to 2.4 min.", "r²SCAN relaxation (24 atoms, 32 k-points, spin-polarised, 6 steps): 31 s on 16 vCPUs (Intel Xeon).", "r²SCAN single point with band energies, 2 runs (48 atoms, 72 k-points, spin-polarised): 90 s (bands at 51 k-points) and 3.2 min (bands at 26 k-points) on 16 vCPUs.", "Together these used 4.0 vCPU-hours."]}}